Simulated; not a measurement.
{"property": "XPS core-level shifts at a defect", "host": "rhombohedral LaAlO₃", "formula": "LaAlO3", "space_group": "R-3c", "defect": "a vacancy of La", "symbol": "v_La(-3)", "charge": -3, "series": ["Core-level shifts of the host's atoms around native defects in rhombohedral LaAlO₃"], "method": "Every value is calculated by DFT, and not measured, in the plane-wave PAW program VASP 6.6.1. The cell has 160 sites, on a lattice from r²SCAN in our DFT code, with one mean-value k-point, a cutoff of 410 eV and the PAW files Al_GW, La and O. The start is the lowest state of this charge in an earlier search of many sites, shapes and spins, in r²SCAN and HSE06. Its relaxation is in the meta-GGA r²SCAN, as a closed shell. That state's bonds, charges and core levels are used to choose at most three atoms, within 5.5 Å of the defect. On that structure, r²SCAN, the screened hybrid HSE06 and the GGA PBEsol give each one's binding energy as the difference of two total energies (ΔSCF), without and with a whole core hole. Its electron leaves the cell, the valence electrons relax, and the atoms and the other core electrons are held. The hole has no spin, and there is no spin–orbit coupling. Such an energy holds a constant of the PAW file, so only its shift is given, from a reference in the same supercell. Our own code aligns each cell with the perfect one by its far atoms' core levels, and takes out the potential of a charged defect's images, as Kumagai and Oba's point charges (Phys. Rev. B 89, 195205) in the crystal's calculated static permittivity. Bader charges are from critic2, with the smooth valence density summed in the whole density's basins, so they can differ from all-electron ones. The warm-ups start from neutral atoms' density, which in a charged cell draws a harmless warning from VASP's mixer (BRMIX).", "definitions": "A positive shift is to a higher binding energy. It's that between two peaks of one sample, with one Fermi level, in the limit of few defects. A defect that moves the Fermi level also moves all the peaks together, which isn't counted. A charged defect's own potential is counted, with no screening by free carriers or by a nearby defect of the other sign. The initial-state part is from the Kohn–Sham core level in the ground state, and the screening part is the rest, which is negative where the electrons screen the hole better than at the reference. The final state is the one that an SCF with a closed shell reached, and there are no satellites, widths or intensities. Few atoms lie beside a dilute defect, so a shift doesn't show that its peak could be seen. A small v is a vacancy.", "lab_check": "This method missed its lab check, whose mark was a mean miss of 25%. On 36 shifts of a host's atom with one or two known bonds changed, r²SCAN's mean miss was 0.63 eV, or 56% of the measured shifts' mean size (59% in HSE06 and 52% in PBEsol). Of the 34 that were measured at 0.3 eV or more, it gave 33 the right sign and 1 almost no shift, but it gave the smaller shift of Si–H in silicon the wrong sign. All are lines of O, C, Si, Ge or As, so no metal's line was checked, and none was measured at a lone defect in a bulk crystal. They are of the same bond at a surface, at an interface or in a film, where its strain, screening and charge differ. Our shift was too large in 13 of the 14 where our defect was charged (mostly O–H), and too small in 15 of the 22 where it was neutral. On 6 shifts between two forms of a guest, mostly in heavily doped or implanted samples, r²SCAN's mean miss was 2.55 eV (89%), with every sign right. Most of that miss is from two shifts in SiO₂ between forms of opposite charge, which it made about 2.5 times too large.", "known_error": "In our tests in r²SCAN, a cell about twice as large moved 35 shifts at 16 charged defects by a mean 0.02 eV (1.5% of their mean size) and at most 0.08, and 12 shifts at 6 neutral ones by a mean 0.04 eV (6%) and at most 0.15, at a deep defect in silicon. A cutoff of 600 eV with harder PAW files for the light elements moved 20 shifts by a mean 0.01 eV (0.7%). Like atoms' core levels in the perfect cells differ by up to 0.04 eV, and mostly by under 0.01, so a shift of under 0.1 eV means little. Searching 61 defects again, with three times the random moves, found a lower state at 7 of their 183 stable charges (4%).", "notes": ["In our tests on a few gas molecules, the frozen core of this PAW file for Al put two Al 2p shifts a mean 0.15 eV (12%) off all-electron ΔSCF's in PySCF."], "lines": [{"line": "O 1s", "atom": "O2", "which": "the O whose bonds the defect changes most, or one of several such, which is on or near a site of its own, 2.7 Å from the nearest part of the defect", "neighbours_in_r²SCAN": "2 Al at 1.86 to 1.87 Å and 3 La at 2.59 to 2.66 Å", "Bader_charge_in_r²SCAN_e": -1.56, "against": "the line of O in the perfect crystal", "shift_eV": {"r²SCAN": -0.59, "HSE06": -0.62, "PBEsol": -0.57}, "agreement_between_methods": "The three methods agree on the sign. They span 0.05 eV, or 8% of their mean size.", "parts_in_r²SCAN_eV": {"initial_state": -0.69, "screening": 0.1}, "alignment_and_images_included_in_r²SCAN_eV": -0.57, "reference_sites_in_r²SCAN": [{"neighbours": "2 Al at 1.90 Å and 4 La at 2.52 to 2.85 Å", "Bader_charge_e": -1.55}]}, {"line": "Al 2p", "atom": "Al17", "which": "of the Al at and around the defect, the one with the largest initial-state shift, which is on or near a site of its own, 3.2 Å from the nearest part of the defect", "neighbours_in_r²SCAN": "6 O at 1.86 to 1.94 Å", "Bader_charge_in_r²SCAN_e": 2.52, "against": "the line of Al in the perfect crystal", "shift_eV": {"r²SCAN": -0.3, "HSE06": -0.32, "PBEsol": -0.29}, "agreement_between_methods": "The three methods agree on the sign. They span 0.03 eV, or 10% of their mean size.", "parts_in_r²SCAN_eV": {"initial_state": -0.32, "screening": 0.02}, "alignment_and_images_included_in_r²SCAN_eV": -0.56, "reference_sites_in_r²SCAN": [{"neighbours": "6 O at 1.90 Å", "Bader_charge_e": 2.52}]}], "structure_in_r²SCAN": {"shape": "A 12-fold site of La is empty.", "largest_force_eV_per_Å": 0.03, "triplet_above_the_closed_shell_at_this_structure_and_k_point_eV": 4.61, "nearest_and_most_shifted_atoms": {"columns": "atom, x, y and z (Å from the defect's middle), Bader charge (e), and initial-state shift (eV; Al 2p and O 1s) from its own site in the perfect crystal, or for one of the defect's own atoms from its reference", "rows": ["O1 1.334 2.312 0.002 -1.56 -0.69", "O2 1.335 -2.313 -0.003 -1.56 -0.69", "O3 -2.672 0.000 0.001 -1.56 -0.69", "O4 -1.325 -0.930 -2.275 -1.55 -0.53", "O5 -1.325 0.931 2.275 -1.55 -0.53", "O6 -0.140 -1.614 2.276 -1.55 -0.53", "O7 -0.140 1.615 -2.278 -1.55 -0.52", "O8 1.472 -0.683 -2.278 -1.55 -0.53", "O9 1.471 0.684 2.279 -1.55 -0.53", "O10 2.903 -0.001 0.001 -1.55 -0.41", "O11 -1.453 2.514 -0.002 -1.55 -0.40", "O12 -1.452 -2.515 0.002 -1.55 -0.41", "Al13 0.000 0.000 3.231 +2.52 -0.29", "Al14 0.001 0.000 -3.231 +2.52 -0.29", "Al15 -2.647 -1.521 -1.078 +2.52 -0.31", "Al16 0.007 -3.053 1.078 +2.52 -0.31", "Al17 2.643 -1.531 -1.078 +2.52 -0.32"]}, "primitive_cell_Å": ["-2.6844 1.5498 4.3704", "-2.6844 -1.5498 -4.3704", "0.0000 -3.0997 4.3704"], "supercell_matrix": [[-1, 1, -1], [-1, 1, 3], [3, 1, -1]], "nearest_image_Å": 13.1}, "run_times": ["r²SCAN relaxation in VASP, with core levels and a triplet's single point (159 atoms): 1,510 s on 16 vCPUs (Intel Xeon).", "r²SCAN relaxation of the perfect cell in VASP, with core levels (160 atoms): 335 s on 16 vCPUs (Intel Xeon).", "r²SCAN single point in VASP, and its Bader charges in critic2, 2 runs (159 to 160 atoms): 338 to 433 s each on 16 vCPUs (AMD EPYC, Intel Xeon).", "r²SCAN single points without a core hole and with each, in VASP, from a semilocal warm-up, 3 runs (159 to 160 atoms): 584 to 1,320 s each on 16 vCPUs (AMD EPYC, Intel Xeon).", "HSE06 single point without a core hole, in VASP, from a semilocal warm-up, 2 runs (159 to 160 atoms): 1,939 to 2,618 s each on 16 vCPUs (AMD EPYC).", "HSE06 single point with a core hole, in VASP, from a semilocal warm-up, 4 runs (159 to 160 atoms): 1,308 to 2,111 s each on 16 vCPUs (AMD EPYC, Intel Xeon).", "PBEsol single points without a core hole and with each, in VASP, from a semilocal warm-up, 3 runs (159 to 160 atoms): 439 to 708 s each on 16 vCPUs (AMD EPYC).", "PBEsol single point without a core hole, in VASP, from a semilocal warm-up (160 atoms): 353 s on 16 vCPUs (AMD EPYC)."]}